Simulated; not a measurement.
{"formula": "RbSrCl3", "space_group": "Pnma", "property": "electric field gradients and quadrupole couplings", "method": {"name": "r²SCAN+rVV10", "program": "dft", "known_error": "In our tests on 74 crystals, 83 quadrupole couplings of various elements lay typically 10% from the measured ones, and within 25% four times in five, though small ones can be far off."}, "notes": ["The gradients are for atoms at rest. Vzz is the tensor's principal value of largest size. A coupling is the size of eQVzz/h, for the isotope's tabulated quadrupole moment Q (Stone, IAEA, INDC(NDS)-0833, 2021). A site's number counts its element's sites in the structure's order.", "The remaining notes are on the crystal's structure and ground state.", "The gap of a halide in r²SCAN+rVV10 is typically 25 to 35% too narrow, by our tests."], "caution": "Some of these results are doubtful; see the notes after them.", "structure": {"cell": {"a": 7.98, "b": 10.88, "c": 7.514}, "sites": [["Rb", "4c", 0.0733, 0.25, 0.4746], ["Sr", "4a", 0, 0, 0], ["Cl", "4c", 0.4646, 0.25, 0.6088], ["Cl", "8d", 0.1981, 0.5558, 0.6918]], "relaxed_in": "r²SCAN+rVV10", "starting_structure": "a calculated one from the Materials Cloud three-dimensional crystals database, as copied in the data set Massive Atomic Diversity"}, "values": {"sites": {"Rb": {"Vzz_1e21_V_per_m2": -1.88, "asymmetry": 0.5, "isotope": "87Rb", "quadrupole_coupling_size_MHz": 6.06, "highest_NQR_line_MHz": 3.15}, "Sr": {"Vzz_1e21_V_per_m2": -0.64, "asymmetry": 0.89, "isotope": "87Sr", "quadrupole_coupling_size_MHz": 4.74, "highest_NQR_line_MHz": 0.737}, "Cl1": {"Vzz_1e21_V_per_m2": 2.18, "asymmetry": 0.5, "Vzz_axis": "along b", "isotope": "35Cl", "quadrupole_coupling_size_MHz": 4.3, "highest_NQR_line_MHz": 2.24}, "Cl2": {"Vzz_1e21_V_per_m2": 2.23, "asymmetry": 0.4, "Vzz_axis": "at 13° to its shortest bond (to Sr)", "isotope": "35Cl", "quadrupole_coupling_size_MHz": 4.4, "highest_NQR_line_MHz": 2.26}}}, "ground_state": {"method": "r²SCAN+rVV10", "program": "dft", "energy_above_hull_meV_per_atom": 33, "magnetic_order": "none"}, "notes_on_the_results": {"notes": ["By Löwdin's projections, Cl1's p orbital along the axis of Vzz holds 1.83 electrons, and the two across it 1.89 each on average; Cl2's p orbital along the axis of Vzz holds 1.83 electrons, and the two across it 1.89 each on average. These counts move charge from anions to cations, so they compare only between sites with like neighbours, and to about 0.03 electron. In our tests an imbalance of under 0.2 electron followed the gradient poorly.", "Where the asymmetry is near 1, Vzz's sign and axis say little."]}, "run_times": {"this_property": ["r²SCAN+rVV10 single point with electric field gradients (20 atoms, 72 k-points): 11 s on 16 vCPUs (AMD EPYC).", "r²SCAN+rVV10 single point (20 atoms, 72 k-points): 16 s on 16 vCPUs (AMD EPYC).", "Together these used 7.2 vCPU-minutes."]}}